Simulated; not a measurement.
{"property": "charge levels of a point defect", "host": "bixbyite In₂O₃", "formula": "In2O3", "space_group": "Ia-3", "defect": "an interstitial F", "symbol": "F_i", "method": "The defects' values and the gaps are calculated by DFT, and not measured. The main ones are the hybrid HSE06's, with PBE0's and r²SCAN's beside them where those were obtained. The program is the DFT code, a plane-wave PAW code, at 420 eV, with one mean-value k-point in each supercell. In every functional the cell is held at r²SCAN's lattice, and the host's sites and the distances between them are r²SCAN's. At each charge r²SCAN relaxed many starts in the small cell (sites, bonds made or broken, spins and random moves), and the best of those in the main cell. HSE06 then relaxed the best few at the charges that might be stable, with further starts where a carrier might settle on one atom. PBE0, whose gap is wider, relaxed HSE06's lowest states again. Charged cells have Kumagai and Oba's correction (Phys. Rev. B 89, 195205), by our own code, with the static permittivity. Band edges are the perfect crystal's in the same functional, a hybrid's from a coarse mesh plus r²SCAN's change to a fine one, and they aren't shifted to the measured gap. As a check of the size, r²SCAN's lowest structures were relaxed again in the large cell. There is no spin–orbit coupling, dispersion term or vibrational energy. Each run's spin is collinear and fixed. Open shells with no net spin were tried only on dangling bonds in a covalent crystal, or where some moments had turned over by themselves. Holes on separate anions were mostly tried only with parallel spins, so their net spin is undecided.", "known_error": "Against 60 measured levels of pairs, most of them in Si and none a deep one in an oxide, this method's HSE06 missed by 0.09 eV on average and by at most 0.42, so close levels or spins may be in the wrong order, and 14 of the 60 came out metastable or at or beyond a band's edge. Against 18 measured binding energies HSE06 missed by 0.21 eV on average and by at most 0.74, nearly always binding too strongly. Other functionals' values weren't checked against measurements. Levels in wide-gap oxides and nitrides are probably less sure, since they move with the share of exact exchange. The large cell moved about 95% of r²SCAN's levels and bindings by 0.09 eV or less, though it tends to move a layered host's further. Searching 61 defects again, with three times the random moves, found a lower state in HSE06 for 5 of them, by 0.2 to 0.5 eV, and at 7 of 183 stable charges.", "definitions": "Each charge has the lowest sites, shape and spin that were found for it, so a level may join states on unlike sites. Levels are thermodynamic. Stable charges, structures and unlabelled values are HSE06's. A level at or just beyond an edge is of a localised state, and may lie inside the real gap, above all where HSE06's is too narrow. Another functional's values are for the same charges, from its own valence band, and may lie outside its own gap. They're left out where no such state was obtained in it, or its lowest isn't counted. A state isn't counted if a carrier has over 30% of its weight spread on the far half of the atoms, so shallow, hydrogen-like levels are missing, and such a donor or acceptor shows as charged across the gap. Nor is one in which the host breaks down at an extreme charge, by joining its anions with more holes than the parts bring or by further atoms leaving their sites, though most that have a milder charge's shape do count, as do most pairs with v_O at +2. Such states weren't searched in full. A state's energy is its cell's less the perfect cell's, with its electrons exchanged at the valence band's top and no reservoir for its atoms. Its nearest atoms are in Å from its middle. An atom's moment is the spin in its share of the cell, which can be a neighbour's dangling bond's. A small v is a vacancy.", "notes_with_values_in_HSE06_unless_they_name_another_method": ["Some of these results are doubtful; see the notes after them."], "band_gap_eV": {"HSE06": 2.6, "PBE0": 3.3, "r2SCAN": 1.66}, "stable_charges_in_HSE06": [1, 0, -1], "charge_transition_levels": [{"transition": "(+1/0)", "above_valence_band_eV": {"HSE06": 0.24, "PBE0": 0.61}, "below_conduction_band_in_HSE06_eV": 2.36}, {"transition": "(0/-1)", "above_valence_band_eV": {"HSE06": 0.99, "PBE0": 1.37, "r2SCAN": 0.29, "r2SCAN_in_the_large_cell": 0.3}, "below_conduction_band_in_HSE06_eV": 1.61}], "states": [{"method": "HSE06", "charge": 1, "stable_for_fermi_levels_eV": [0.0, 0.24], "net_spin_μB": 2, "structure": "One F lies between the sites, with 3 In at 2.13 to 2.53 Å and 5 O at 2.31 to 2.76 Å. Of the host's other atoms, these have drawn apart: O–In from 2.21 to 3.11 Å. Its largest moments, in μB, are 0.87 on O, 0.58 on O, 0.22 on O and 0.17 on O.", "energy_eV": {"HSE06": -805.543}, "of_which_Kumagai_Oba_correction_eV": 0.173, "nearest_atoms": ["F 0.00 0.00 0.00", "In 0.70 1.72 -1.04", "In 0.36 -1.40 1.68", "O 1.96 0.01 1.23", "O -0.75 0.69 -2.30", "In -2.02 -0.94 -1.20", "O -1.21 -2.22 0.32", "O -0.76 2.62 0.18", "O -0.65 0.22 2.67", "O 2.03 0.22 -1.94", "O 1.63 -2.52 0.25", "In -2.04 1.56 1.64", "O -3.03 0.17 0.31", "O -1.08 0.15 -4.82", "O -0.63 0.24 -7.36"], "next_state_found": {"method": "HSE06", "higher_by_eV": {"HSE06": 0.1}, "net_spin_μB": 2, "structure": "One F lies between the sites, with 3 In at 2.17 to 2.33 Å and 5 O at 2.33 to 2.79 Å. Its largest moments, in μB, are 0.68 on O, 0.64 on O, 0.24 on O and 0.10 on F."}}, {"method": "HSE06", "charge": 0, "stable_for_fermi_levels_eV": [0.24, 0.99], "net_spin_μB": 1, "structure": "One F lies between the sites, with 3 In at 2.12 to 2.62 Å and 4 O at 2.26 to 2.71 Å. Of the host's other atoms, these have drawn apart: O–In from 2.21 to 3.16 Å. Its largest moments, in μB, are 0.86 on O.", "energy_eV": {"HSE06": -805.299}, "of_which_Kumagai_Oba_correction_eV": 0, "nearest_atoms": ["F 0.00 0.00 0.00", "In 0.61 1.70 -1.12", "In 0.30 -1.42 1.61", "O 1.92 -0.03 1.19", "O -0.85 0.69 -2.26", "O -1.28 -2.22 0.24", "In -2.09 -0.93 -1.28", "O -0.74 0.20 2.59", "O -0.83 2.62 0.12", "O 1.94 0.21 -2.05", "O 1.56 -2.54 0.16", "In -2.12 1.55 1.55"], "next_state_found": {"method": "HSE06", "higher_by_eV": {"HSE06": 0.35}, "net_spin_μB": 1, "structure": "One F lies between the sites, with 4 In at 2.17 to 2.55 Å and 6 O at 2.32 to 2.72 Å. Its largest moments, in μB, are 0.71 on O and 0.21 on O."}}, {"method": "HSE06", "charge": -1, "stable_for_fermi_levels_eV": [0.99, 2.6], "net_spin_μB": 0, "structure": "One F lies between the sites, with 4 In at 2.23 to 2.44 Å and 6 O at 2.45 to 2.56 Å.", "energy_eV": {"HSE06": -804.309}, "of_which_Kumagai_Oba_correction_eV": 0.093, "nearest_atoms": ["F 0.00 0.00 0.00", "In 1.37 1.42 -1.02", "In -1.42 -1.02 -1.37", "In 1.02 -1.37 1.42", "In -1.41 1.41 1.41", "O -0.10 0.60 -2.37", "O 2.37 0.10 0.60", "O -0.60 -2.37 0.10", "O -0.13 2.55 0.03", "O -0.03 0.13 2.55", "O -2.55 0.03 0.13"]}], "search": {"charges_tried": [-3, -2, -1, 0, 1, 2], "r2SCAN_relaxations_in_the_small_cell": 326, "r2SCAN_relaxations_in_the_main_cell": 24, "HSE06_relaxations": 26}, "host_crystal": {"lattice": "relaxed in r²SCAN", "primitive_cell_Å": ["5.0785 5.0785 5.0785", "5.0785 -5.0785 -5.0785", "-5.0785 5.0785 -5.0785"], "atoms_Å": ["In 0.0000 0.0000 0.0000", "In 0.0000 5.0785 0.0000", "In 0.0000 0.0000 -5.0785", "In 5.0785 0.0000 0.0000", "In -2.1945 5.0785 -2.5393", "In 7.2731 0.0000 -2.5393", "In 2.1945 0.0000 -2.5393", "In 2.8840 5.0785 -2.5393", "In 2.5393 2.8840 0.0000", "In 2.5393 2.1945 -5.0785", "In 7.6178 2.1945 0.0000", "In -2.5393 2.8840 -5.0785", "In 0.0000 2.5393 -7.2731", "In 5.0785 2.5393 2.1945", "In 5.0785 2.5393 -2.8840", "In 0.0000 2.5393 -2.1945", "O 0.9685 1.4232 -3.7361", "O 4.1100 3.6553 -1.3424", "O -0.9685 3.6553 -3.7361", "O 6.0471 1.4232 -1.3424", "O 0.9685 8.7339 -1.3424", "O 4.1100 -3.6553 -3.7361", "O -0.9685 6.5017 -1.3424", "O 6.0471 -1.4232 -3.7361", "O 1.3424 6.0471 -3.6553", "O 3.7361 -0.9685 -1.4232", "O 1.3424 4.1100 -1.4232", "O 3.7361 0.9685 -3.6553", "O 3.7361 6.0471 3.6553", "O 1.3424 -0.9685 -8.7339", "O 3.7361 4.1100 1.4232", "O 1.3424 0.9685 -6.5017", "O 1.4232 6.4210 0.9685", "O 3.6553 -1.3424 -6.0471", "O 3.6553 6.4210 -0.9685", "O 1.4232 -1.3424 -4.1100", "O 3.6553 3.7361 -4.1100", "O 1.4232 1.3424 -0.9685", "O 1.4232 3.7361 -6.0471", "O 3.6553 1.3424 0.9685"], "static_permittivity_in_r2SCAN_xx_yy_zz": [10.5, 10.5, 10.5], "supercells": {"small": {"atoms": 80, "nearest_image_Å": 10.2}, "main": {"atoms": 160, "nearest_image_Å": 14.4, "matrix": [[-1, 1, 0], [-1, -1, -2], [-1, -2, -1]], "k_point": [-0.02, 0.52, -0.25]}, "large": {"atoms": 320, "nearest_image_Å": 17.6}}}, "notes_on_the_results": {"notes_with_values_in_HSE06_unless_they_name_another_method": ["F_i(+1) is metastable: in r²SCAN the same atoms are 1.06 eV lower as another defect, which isn't counted and wasn't itself searched. There: One O lies between the sites, with 1 O at 1.49 Å and 2 In at 2.11 to 2.16 Å. One F lies on a 4-fold site of O, with 4 In at 2.28 to 2.37 Å and 6 O at 2.54 to 2.93 Å. Those two atoms are 2.54 Å apart. Of the host's other atoms, these have drawn apart: O–In from 2.21 to 2.96 Å.", "In r²SCAN, at some Fermi levels, the atoms of F_i are lower as another defect of charge +1, which isn't counted. There: One O lies between the sites, with 1 O at 1.49 Å and 2 In at 2.11 to 2.16 Å. One F lies on a 4-fold site of O, with 4 In at 2.28 to 2.37 Å and 6 O at 2.54 to 2.93 Å. Those two atoms are 2.54 Å apart. Of the host's other atoms, these have drawn apart: O–In from 2.21 to 2.96 Å.", "In HSE06 the host traps a hole by itself, 0.11 eV from the band's edge, so a further one that a defect holds no more than 0.05 eV deeper isn't counted."]}, "run_times": ["search of many r²SCAN relaxations, four at a time, in the small cell, 6 runs (81 atoms): 389 to 3,127 s each on 16 vCPUs (AMD EPYC).", "r²SCAN relaxation, in the main cell, 25 runs: 64 to 415 s each on 8 vCPUs (AMD EPYC).", "HSE06 band edges, in the primitive cell (40 atoms): 15 s on 32 vCPUs (AMD EPYC).", "r²SCAN band edges, in the primitive cell, 2 runs (40 atoms): 7 to 12 s each on 32 vCPUs (AMD EPYC).", "HSE06 relaxation, in the main cell, 27 runs: 6 to 46 s each on one H100.", "HSE06 relaxation, in the main cell, which ended unfinished: 49 s on one H100.", "r²SCAN relaxation, in the large cell: 54 s on 32 vCPUs (AMD EPYC).", "r²SCAN relaxation, in the large cell, 4 runs: 6 to 13 s each on one H100.", "PBE0 relaxation, in the main cell, 5 runs: 7 to 16 s each on one H100.", "PBE0 band edges, in the primitive cell (40 atoms): 12 s on 32 vCPUs (AMD EPYC)."]}